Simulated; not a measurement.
{"material": "amorphous Sc₀.₆Nd₀.₄O₁.₅ on 4H-SiC", "family": "amorphous insulators on GaN and silicon carbide", "design": {"channel": "4H-SiC", "host": "Sc", "guest": "Nd", "share": 0.4, "nitrogen": 0}, "what": "one periodic stack of amorphous Sc₀.₆Nd₀.₄O₁.₅ and 4H-SiC(0001), with two interfaces", "formula": "Nd15Sc23C120H24O69Si120", "method": "Quenched from the melt with the learned potential PET-MAD, and partly relaxed in r²SCAN (our DFT code) with the channel's inner planes held. The barriers use this stack's line-up, HSE06 edges for the channel, and dielectric-dependent PBE0 edges for the vibrating glass. The channel is two mirrored halves, whose backs are capped with hydrogen and face each other across a gap.", "check_against_measurements": {"summary": "Barriers for holes were compared with 18 photoemission values from three groups, mostly of simple oxides on GaN. A change of insulator within one group's values was 0.63 eV off, against 1.03 eV for predicting no change, but among the metal oxides alone it was hardly better than predicting no change. Barriers for electrons failed the same check (1.6 eV off, no better than no change), and oxynitrides, the interface's own dipole and the other properties are unchecked.", "properties": {"barrier for holes": {"bar": "missed, with an error in a change of 0.63 eV, where 0.5 was allowed and predicting no change gives 1.03", "least_change_taken_as_resolved": "0.65 eV"}}, "failed": {"barrier for electrons": "an error in a change of 1.63 eV, against a bar of 0.50 and 1.60 for predicting no change"}}, "known_limit": "Against 12 measured cases on GaN and SiC, ten of this method's conduction edges were within about 0.8 eV, as often high as low. MgO's was about 3 eV too low, and that of an oxide of Al and Ti 1.5 eV too high. So a change in the barrier for electrons between insulators was no better than predicting none. Where our DFT code holds a lanthanide's 4f shell in the core, it uses pslibrary's PAW files with an added f projector. That projector was set by agreement with VASP, so a repeat in VASP isn't wholly independent.", "caveats": ["The learned potential treated Nd as La. DFT has Nd with its 4f shell in the core, so the edges leave out any 4f levels.", "By our own rule, a cell is partly crystallised if its cations' strongest Bragg peak is over half a perfect crystal's. Glassy ones have 0.15 to 0.4 of it, and some lie between.", "The hybrid's gaps of these glasses can miss those of real films by about 2 eV either way. Silica's is 9.9 eV against a measured 8.9 (Afanas'ev and Stesmans, 2000), and MgO's barriers on GaN are 2.3 eV for holes and 0.1 for electrons, against a measured 1.2 and 2.8 (Supardan and colleagues, 2019)."], "quench_ps": 13.8, "partly_crystallised": false, "strongest_bragg_peak_of_the_cations": 0.24, "barriers_ev": {"electrons": -0.172, "holes": 2.572}, "r2scan_gap_at_one_k_point_ev": 2.204, "largest_force_left_ev_angstrom": 0.047, "structure_from_learned_potential": {"lattice_angstrom": [[9.228, 5.328, 0.0], [-9.228, 5.328, 0.0], [0.0, 0.0, 45.095]], "sites_fractional": [["Si", 0.001, 0.5036, 0.608], ["Si", 0.1634, 0.8373, 0.609], ["Si", 0.9955, 0.9996, 0.6077], ["Si", 0.1667, 0.3339, 0.6078], ["Si", 0.3315, 0.6691, 0.6075], ["Si", 0.3341, 0.1693, 0.6084], ["Si", 0.5022, 0.503, 0.6071], ["Si", 0.6658, 0.8374, 0.608], ["Si", 0.4929, 0.9961, 0.609], ["Si", 0.6666, 0.3345, 0.6087], ["Si", 0.8323, 0.6695, 0.6076], ["Si", 0.8352, 0.1695, 0.6085], ["C", 0.1653, 0.6701, 0.5942], ["C", 0.331, 0.002, 0.5943], ["C", 0.1664, 0.1676, 0.5943], ["C", 0.3334, 0.501, 0.5942], ["C", 0.4981, 0.8342, 0.5938], ["C", 0.5012, 0.3352, 0.5942], ["C", 0.6664, 0.6695, 0.5936], ["C", 0.8319, 0.0032, 0.5936], ["C", 0.6647, 0.1662, 0.5955], ["C", 0.8326, 0.5008, 0.5945], ["C", 0.9978, 0.8343, 0.5937], ["C", 0.0011, 0.3363, 0.5942], ["Si", 0.1663, 0.6675, 0.5522], ["Si", 0.3327, 0.0002, 0.5523], ["Si", 0.1666, 0.1667, 0.5522], ["Si", 0.3333, 0.5001, 0.552], ["Si", 0.4997, 0.8337, 0.5521], ["Si", 0.5003, 0.3334, 0.552], ["Si", 0.6667, 0.6673, 0.5519], ["Si", 0.8329, 0.0006, 0.552], ["Si", 0.6661, 0.1663, 0.5527], ["Si", 0.8332, 0.5, 0.5522], ["Si", 0.9997, 0.8334, 0.552], ["Si", 0.0002, 0.3337, 0.5521], ["C", 0.1667, 0.5, 0.538], ["C", 0.3333, 0.8333, 0.538], ["C", 0.1667, 1.0, 0.538], ["C", 0.3333, 0.3333, 0.538], ["C", 0.5, 0.6667, 0.538], ["C", 0.5, 0.1667, 0.538], ["C", 0.6667, 0.5, 0.538], ["C", 0.8333, 0.8333, 0.538], ["C", 0.6667, 1.0, 0.538], ["C", 0.8333, 0.3333, 0.538], ["C", 0.0, 0.6667, 0.538], ["C", 0.0, 0.1667, 0.538], ["Si", 0.1667, 0.5, 0.496], ["Si", 0.3333, 0.8333, 0.496], ["Si", 0.1667, 1.0, 0.496], ["Si", 0.3333, 0.3333, 0.496], ["Si", 0.5, 0.6667, 0.496], ["Si", 0.5, 0.1667, 0.496], ["Si", 0.6667, 0.5, 0.496], ["Si", 0.8333, 0.8333, 0.496], ["Si", 0.6667, 1.0, 0.496], ["Si", 0.8333, 0.3333, 0.496], ["Si", 0.0, 0.6667, 0.496], ["Si", 0.0, 0.1667, 0.496], ["C", 0.1667, 0.6667, 0.482], ["C", 0.3333, 0.0, 0.482], ["C", 0.1667, 0.1667, 0.482], ["C", 0.3333, 0.5, 0.482], ["C", 0.5, 0.8333, 0.482], ["C", 0.5, 0.3333, 0.482], ["C", 0.6667, 0.6667, 0.482], ["C", 0.8333, 0.0, 0.482], ["C", 0.6667, 0.1667, 0.482], ["C", 0.8333, 0.5, 0.482], ["C", 0.0, 0.8333, 0.482], ["C", 0.0, 0.3333, 0.482], ["Si", 0.1667, 0.6667, 0.4402], ["Si", 0.3333, 0.0, 0.4402], ["Si", 0.1667, 0.1667, 0.4402], ["Si", 0.3333, 0.5, 0.4402], ["Si", 0.5, 0.8333, 0.4402], ["Si", 0.5, 0.3333, 0.4402], ["Si", 0.6667, 0.6667, 0.4402], ["Si", 0.8333, 0.0, 0.4402], ["Si", 0.6667, 0.1667, 0.4402], ["Si", 0.8333, 0.5, 0.4402], ["Si", 0.0, 0.8333, 0.4402], ["Si", 0.0, 0.3333, 0.4402], ["C", 1.0, 0.5, 0.4264], ["C", 0.1667, 0.8333, 0.4264], ["C", 0.0, 0.0, 0.4264], ["C", 0.1667, 0.3333, 0.4264], ["C", 0.3333, 0.6667, 0.4264], ["C", 0.3333, 0.1667, 0.4264], ["C", 0.5, 0.5, 0.4264], ["C", 0.6667, 0.8333, 0.4264], ["C", 0.5, 1.0, 0.4264], ["C", 0.6667, 0.3333, 0.4264], ["C", 0.8333, 0.6667, 0.4264], ["C", 0.8333, 0.1667, 0.4264], ["Si", 1.0, 0.5, 0.3844], ["Si", 0.1667, 0.8333, 0.3844], ["Si", 0.0, 0.0, 0.3844], ["Si", 0.1667, 0.3333, 0.3844], ["Si", 0.3333, 0.6667, 0.3844], ["Si", 0.3333, 0.1667, 0.3844], ["Si", 0.5, 0.5, 0.3844], ["Si", 0.6667, 0.8333, 0.3844], ["Si", 0.5, 1.0, 0.3844], ["Si", 0.6667, 0.3333, 0.3844], ["Si", 0.8333, 0.6667, 0.3844], ["Si", 0.8333, 0.1667, 0.3844], ["C", 0.1667, 0.6667, 0.3704], ["C", 0.3333, 0.0, 0.3704], ["C", 0.1667, 0.1667, 0.3704], ["C", 0.3333, 0.5, 0.3704], ["C", 0.5, 0.8333, 0.3704], ["C", 0.5, 0.3333, 0.3704], ["C", 0.6667, 0.6667, 0.3704], ["C", 0.8333, 0.0, 0.3704], ["C", 0.6667, 0.1667, 0.3704], ["C", 0.8333, 0.5, 0.3704], ["C", 0.0, 0.8333, 0.3704], ["C", 0.0, 0.3333, 0.3704], ["H", 0.1667, 0.6667, 0.3467], ["H", 0.3333, 0.0, 0.3467], ["H", 0.1667, 0.1667, 0.3467], ["H", 0.3333, 0.5, 0.3467], ["H", 0.5, 0.8333, 0.3467], ["H", 0.5, 0.3333, 0.3467], ["H", 0.6667, 0.6667, 0.3467], ["H", 0.8333, 0.0, 0.3467], ["H", 0.6667, 0.1667, 0.3467], ["H", 0.8333, 0.5, 0.3467], ["H", 0.0, 0.8333, 0.3467], ["H", 0.0, 0.3333, 0.3467], ["Si", 0.9989, 0.4976, 0.0001], ["Si", 0.1659, 0.8286, 0.0001], ["Si", 0.0038, 0.0045, 0.001], ["Si", 0.1628, 0.3336, 0.998], ["Si", 0.3404, 0.6664, 0.0], ["Si", 0.3311, 0.1647, 0.0006], ["Si", 0.4969, 0.4944, 0.999], ["Si", 0.6686, 0.8332, 0.9987], ["Si", 0.4972, 0.9994, 0.0001], ["Si", 0.6653, 0.3331, 0.0002], ["Si", 0.8336, 0.67, 0.0007], ["Si", 0.8282, 0.1642, 0.9992], ["C", 0.1683, 0.6629, 0.0133], ["C", 0.3307, 0.9974, 0.0142], ["C", 0.1685, 0.1717, 0.0141], ["C", 0.3315, 0.4965, 0.0133], ["C", 0.5027, 0.8352, 0.0135], ["C", 0.499, 0.3313, 0.0138], ["C", 0.6637, 0.6645, 0.0134], ["C", 0.8326, 0.0001, 0.0134], ["C", 0.6643, 0.1659, 0.0139], ["C", 0.8336, 0.501, 0.0137], ["C", 0.0016, 0.8345, 0.0141], ["C", 0.9966, 0.3306, 0.0132], ["Si", 0.167, 0.6659, 0.0556], ["Si", 0.3328, 0.9995, 0.0559], ["Si", 0.1672, 0.1683, 0.0558], ["Si", 0.3328, 0.4989, 0.0555], ["Si", 0.5008, 0.8338, 0.0556], ["Si", 0.4998, 0.3332, 0.0558], ["Si", 0.6658, 0.6663, 0.0555], ["Si", 0.8328, 0.9999, 0.0555], ["Si", 0.6663, 0.1664, 0.0558], ["Si", 0.8334, 0.5002, 0.0558], ["Si", 0.0005, 0.8336, 0.0559], ["Si", 0.9996, 0.3327, 0.0555], ["C", 0.1667, 0.5, 0.0697], ["C", 0.3333, 0.8333, 0.0697], ["C", 0.1667, 1.0, 0.0697], ["C", 0.3333, 0.3333, 0.0697], ["C", 0.5, 0.6667, 0.0697], ["C", 0.5, 0.1667, 0.0697], ["C", 0.6667, 0.5, 0.0697], ["C", 0.8333, 0.8333, 0.0697], ["C", 0.6667, 1.0, 0.0697], ["C", 0.8333, 0.3333, 0.0697], ["C", 0.0, 0.6667, 0.0697], ["C", 0.0, 0.1667, 0.0697], ["Si", 0.1667, 0.5, 0.1117], ["Si", 0.3333, 0.8333, 0.1117], ["Si", 0.1667, 1.0, 0.1117], ["Si", 0.3333, 0.3333, 0.1117], ["Si", 0.5, 0.6667, 0.1117], ["Si", 0.5, 0.1667, 0.1117], ["Si", 0.6667, 0.5, 0.1117], ["Si", 0.8333, 0.8333, 0.1117], ["Si", 0.6667, 1.0, 0.1117], ["Si", 0.8333, 0.3333, 0.1117], ["Si", 0.0, 0.6667, 0.1117], ["Si", 0.0, 0.1667, 0.1117], ["C", 0.1667, 0.6667, 0.1257], ["C", 0.3333, 0.0, 0.1257], ["C", 0.1667, 0.1667, 0.1257], ["C", 0.3333, 0.5, 0.1257], ["C", 0.5, 0.8333, 0.1257], ["C", 0.5, 0.3333, 0.1257], ["C", 0.6667, 0.6667, 0.1257], ["C", 0.8333, 0.0, 0.1257], ["C", 0.6667, 0.1667, 0.1257], ["C", 0.8333, 0.5, 0.1257], ["C", 0.0, 0.8333, 0.1257], ["C", 0.0, 0.3333, 0.1257], ["Si", 0.1667, 0.6667, 0.1675], ["Si", 0.3333, 0.0, 0.1675], ["Si", 0.1667, 0.1667, 0.1675], ["Si", 0.3333, 0.5, 0.1675], ["Si", 0.5, 0.8333, 0.1675], ["Si", 0.5, 0.3333, 0.1675], ["Si", 0.6667, 0.6667, 0.1675], ["Si", 0.8333, 0.0, 0.1675], ["Si", 0.6667, 0.1667, 0.1675], ["Si", 0.8333, 0.5, 0.1675], ["Si", 0.0, 0.8333, 0.1675], ["Si", 0.0, 0.3333, 0.1675], ["C", 1.0, 0.5, 0.1813], ["C", 0.1667, 0.8333, 0.1813], ["C", 0.0, 0.0, 0.1813], ["C", 0.1667, 0.3333, 0.1813], ["C", 0.3333, 0.6667, 0.1813], ["C", 0.3333, 0.1667, 0.1813], ["C", 0.5, 0.5, 0.1813], ["C", 0.6667, 0.8333, 0.1813], ["C", 0.5, 1.0, 0.1813], ["C", 0.6667, 0.3333, 0.1813], ["C", 0.8333, 0.6667, 0.1813], ["C", 0.8333, 0.1667, 0.1813], ["Si", 1.0, 0.5, 0.2233], ["Si", 0.1667, 0.8333, 0.2233], ["Si", 0.0, 0.0, 0.2233], ["Si", 0.1667, 0.3333, 0.2233], ["Si", 0.3333, 0.6667, 0.2233], ["Si", 0.3333, 0.1667, 0.2233], ["Si", 0.5, 0.5, 0.2233], ["Si", 0.6667, 0.8333, 0.2233], ["Si", 0.5, 1.0, 0.2233], ["Si", 0.6667, 0.3333, 0.2233], ["Si", 0.8333, 0.6667, 0.2233], ["Si", 0.8333, 0.1667, 0.2233], ["C", 0.1667, 0.6667, 0.2373], ["C", 0.3333, 0.0, 0.2373], ["C", 0.1667, 0.1667, 0.2373], ["C", 0.3333, 0.5, 0.2373], ["C", 0.5, 0.8333, 0.2373], ["C", 0.5, 0.3333, 0.2373], ["C", 0.6667, 0.6667, 0.2373], ["C", 0.8333, 0.0, 0.2373], ["C", 0.6667, 0.1667, 0.2373], ["C", 0.8333, 0.5, 0.2373], ["C", 0.0, 0.8333, 0.2373], ["C", 0.0, 0.3333, 0.2373], ["H", 0.1667, 0.6667, 0.2611], ["H", 0.3333, 0.0, 0.2611], ["H", 0.1667, 0.1667, 0.2611], ["H", 0.3333, 0.5, 0.2611], ["H", 0.5, 0.8333, 0.2611], ["H", 0.5, 0.3333, 0.2611], ["H", 0.6667, 0.6667, 0.2611], ["H", 0.8333, 0.0, 0.2611], ["H", 0.6667, 0.1667, 0.2611], ["H", 0.8333, 0.5, 0.2611], ["H", 0.0, 0.8333, 0.2611], ["H", 0.0, 0.3333, 0.2611], ["O", 0.0866, 0.2673, 0.765], ["O", 0.9939, 0.4935, 0.9628], ["O", 0.144, 0.9868, 0.9124], ["O", 0.6408, 0.0332, 0.8986], ["Nd", 0.1427, 0.1011, 0.6791], ["Nd", 0.8697, 0.4703, 0.8704], ["O", 0.8398, 0.677, 0.9644], ["Nd", 0.5798, 0.4425, 0.7425], ["Sc", 0.1519, 0.9184, 0.8177], ["O", 0.95, 0.8975, 0.8085], ["O", 0.7601, 0.0766, 0.8115], ["Sc", 0.691, 0.7114, 0.6719], ["O", 0.8075, 0.339, 0.9148], ["O", 0.6768, 0.047, 0.7244], ["O", 0.2331, 0.1244, 0.8017], ["O", 0.8474, 0.1855, 0.6451], ["O", 0.451, 0.5114, 0.8346], ["O", 0.8863, 0.4238, 0.8181], ["Sc", 0.3096, 0.9883, 0.9395], ["O", 0.6661, 0.3391, 0.6461], ["Sc", 0.2113, 0.3985, 0.7298], ["O", 0.3249, 0.1553, 0.9643], ["O", 0.854, 0.3583, 0.6973], ["Sc", 0.8474, 0.526, 0.6718], ["O", 0.9938, 0.6542, 0.7044], ["O", 0.6744, 0.8269, 0.9622], ["O", 0.3956, 0.4996, 0.7551], ["O", 0.4682, 0.1504, 0.9119], ["O", 0.2993, 0.288, 0.8738], ["Sc", 0.6421, 0.1614, 0.9353], ["O", 0.8505, 0.3014, 0.764], ["Nd", 0.8894, 0.8859, 0.9285], ["O", 0.0251, 0.219, 0.7061], ["O", 0.5556, 0.2678, 0.7834], ["Nd", 0.228, 0.4466, 0.8583], ["O", 0.9979, 0.5044, 0.645], ["O", 0.1218, 0.5339, 0.7539], ["O", 0.1838, 0.5086, 0.6951], ["O", 0.411, 0.6013, 0.8982], ["O", 0.3636, 0.8323, 0.7337], ["Sc", 0.348, 0.5199, 0.6689], ["Sc", 0.8799, 0.1529, 0.7406], ["Sc", 0.4744, 0.0365, 0.8783], ["O", 0.6721, 0.5135, 0.6942], ["O", 0.4867, 0.4835, 0.9626], ["Sc", 0.9338, 0.4843, 0.7343], ["O", 0.6907, 0.5177, 0.8531], ["O", 0.1901, 0.8424, 0.7809], ["O", 0.3652, 0.6683, 0.964], ["O", 0.9895, 0.997, 0.6433], ["O", 0.1603, 0.842, 0.645], ["O", 0.5039, 0.6735, 0.6934], ["Nd", 0.4356, 0.2699, 0.836], ["O", 0.1765, 0.9808, 0.7203], ["O", 0.0479, 0.2601, 0.8264], ["Sc", 0.7133, 0.2366, 0.8027], ["O", 0.2914, 0.9966, 0.8525], ["Sc", 0.1327, 0.8423, 0.8826], ["Nd", 0.2052, 0.6384, 0.9282], ["O", 0.3441, 0.1835, 0.645], ["Sc", 0.0442, 0.1177, 0.7964], ["Nd", 0.2518, 0.2414, 0.9228], ["O", 0.5061, 0.5049, 0.6443], ["Nd", 0.3813, 0.0526, 0.7474], ["Sc", 0.0093, 0.3443, 0.6716], ["Nd", 0.9539, 0.82, 0.7394], ["Sc", 0.4991, 0.3374, 0.673], ["O", 0.5056, 0.2143, 0.7082], ["O", 0.8146, 0.1647, 0.9625], ["Nd", 0.2344, 0.7574, 0.6824], ["O", 0.0294, 0.7315, 0.845], ["O", 0.8561, 0.9803, 0.7635], ["Nd", 0.8101, 0.0808, 0.8633], ["O", 0.1681, 0.338, 0.6449], ["O", 0.4786, 0.9832, 0.645], ["O", 0.6726, 0.3384, 0.9638], ["O", 0.6891, 0.6736, 0.9092], ["O", 0.0155, 0.0194, 0.9656], ["O", 0.6692, 0.8401, 0.6438], ["O", 0.6184, 0.1907, 0.8469], ["Sc", 0.2755, 0.7201, 0.7728], ["O", 0.0789, 0.4393, 0.8973], ["Sc", 0.5288, 0.6499, 0.9372], ["Sc", 0.4414, 0.5892, 0.7956], ["Sc", 0.8377, 0.517, 0.9417], ["Nd", 0.5878, 0.8093, 0.7343], ["Sc", 0.7232, 0.8785, 0.8017], ["O", 0.2379, 0.5655, 0.8074], ["Sc", 0.598, 0.6383, 0.8693], ["O", 0.3065, 0.855, 0.9024], ["O", 0.1476, 0.3363, 0.961], ["O", 0.6598, 0.6694, 0.7839], ["Sc", 0.0421, 0.4002, 0.7926], ["O", 0.4972, 0.7967, 0.7862], ["O", 0.3396, 0.3547, 0.6985], ["Nd", 0.6491, 0.1219, 0.6783], ["O", 0.9711, 0.1369, 0.9067], ["O", 0.8252, 0.6649, 0.6441], ["O", 0.3233, 0.6635, 0.6437], ["O", 0.7985, 0.8259, 0.7077], ["Nd", 0.8286, 0.6274, 0.8099], ["O", 0.49, 0.0061, 0.9635], ["O", 0.8311, 0.5686, 0.7572], ["Sc", 0.9696, 0.2898, 0.9319], ["O", 0.1734, 0.8174, 0.9639], ["O", 0.9796, 0.6551, 0.9075], ["O", 0.7024, 0.8327, 0.8478]]}, "structure_after_r2scan": {"lattice_angstrom": [[9.228, 5.328, 0.0], [-9.228, 5.328, 0.0], [0.0, 0.0, 45.095]], "sites_fractional": [["Si", 0.0013, 0.5032, 0.608], ["Si", 0.164, 0.8364, 0.6094], ["Si", 0.9959, 0.9992, 0.6082], ["Si", 0.1662, 0.3326, 0.6077], ["Si", 0.3316, 0.6688, 0.6074], ["Si", 0.3336, 0.1683, 0.6086], ["Si", 0.5026, 0.5027, 0.6071], ["Si", 0.6659, 0.8365, 0.608], ["Si", 0.4935, 0.9957, 0.6096], ["Si", 0.6666, 0.3339, 0.6089], ["Si", 0.8328, 0.6692, 0.6076], ["Si", 0.8338, 0.1682, 0.6086], ["C", 0.1655, 0.6696, 0.5943], ["C", 0.3315, 0.0013, 0.5947], ["C", 0.1663, 0.1667, 0.5945], ["C", 0.3335, 0.5007, 0.5944], ["C", 0.4982, 0.834, 0.594], ["C", 0.501, 0.3346, 0.5945], ["C", 0.6668, 0.669, 0.5937], ["C", 0.8321, 0.0027, 0.5939], ["C", 0.6642, 0.1657, 0.5957], ["C", 0.8328, 0.5004, 0.5947], ["C", 0.9985, 0.8341, 0.5941], ["C", 0.0005, 0.3353, 0.5944], ["Si", 0.1663, 0.6675, 0.5522], ["Si", 0.3328, 0.0, 0.5526], ["Si", 0.1666, 0.1664, 0.5523], ["Si", 0.3334, 0.5, 0.5521], ["Si", 0.4997, 0.8337, 0.5522], ["Si", 0.5003, 0.3333, 0.5522], ["Si", 0.6668, 0.6672, 0.5519], ["Si", 0.833, 0.0006, 0.5522], ["Si", 0.6659, 0.166, 0.5527], ["Si", 0.8332, 0.4999, 0.5522], ["Si", 0.9999, 0.8334, 0.5522], ["Si", 0.0, 0.3335, 0.5522], ["C", 0.1667, 0.5, 0.538], ["C", 0.3333, 0.8333, 0.538], ["C", 0.1667, 1.0, 0.538], ["C", 0.3333, 0.3333, 0.538], ["C", 0.5, 0.6667, 0.538], ["C", 0.5, 0.1667, 0.538], ["C", 0.6667, 0.5, 0.538], ["C", 0.8333, 0.8333, 0.538], ["C", 0.6667, 1.0, 0.538], ["C", 0.8333, 0.3333, 0.538], ["C", 0.0, 0.6667, 0.538], ["C", 0.0, 0.1667, 0.538], ["Si", 0.1667, 0.5, 0.496], ["Si", 0.3333, 0.8333, 0.496], ["Si", 0.1667, 1.0, 0.496], ["Si", 0.3333, 0.3333, 0.496], ["Si", 0.5, 0.6667, 0.496], ["Si", 0.5, 0.1667, 0.496], ["Si", 0.6667, 0.5, 0.496], ["Si", 0.8333, 0.8333, 0.496], ["Si", 0.6667, 1.0, 0.496], ["Si", 0.8333, 0.3333, 0.496], ["Si", 0.0, 0.6667, 0.496], ["Si", 0.0, 0.1667, 0.496], ["C", 0.1667, 0.6667, 0.482], ["C", 0.3333, 0.0, 0.482], ["C", 0.1667, 0.1667, 0.482], ["C", 0.3333, 0.5, 0.482], ["C", 0.5, 0.8333, 0.482], ["C", 0.5, 0.3333, 0.482], ["C", 0.6667, 0.6667, 0.482], ["C", 0.8333, 0.0, 0.482], ["C", 0.6667, 0.1667, 0.482], ["C", 0.8333, 0.5, 0.482], ["C", 0.0, 0.8333, 0.482], ["C", 0.0, 0.3333, 0.482], ["Si", 0.1667, 0.6667, 0.4402], ["Si", 0.3333, 0.0, 0.4402], ["Si", 0.1667, 0.1667, 0.4402], ["Si", 0.3333, 0.5, 0.4402], ["Si", 0.5, 0.8333, 0.4402], ["Si", 0.5, 0.3333, 0.4402], ["Si", 0.6667, 0.6667, 0.4402], ["Si", 0.8333, 0.0, 0.4402], ["Si", 0.6667, 0.1667, 0.4402], ["Si", 0.8333, 0.5, 0.4402], ["Si", 0.0, 0.8333, 0.4402], ["Si", 0.0, 0.3333, 0.4402], ["C", 1.0, 0.5, 0.4264], ["C", 0.1667, 0.8333, 0.4264], ["C", 0.0, 0.0, 0.4264], ["C", 0.1667, 0.3333, 0.4264], ["C", 0.3333, 0.6667, 0.4264], ["C", 0.3333, 0.1667, 0.4264], ["C", 0.5, 0.5, 0.4264], ["C", 0.6667, 0.8333, 0.4264], ["C", 0.5, 1.0, 0.4264], ["C", 0.6667, 0.3333, 0.4264], ["C", 0.8333, 0.6667, 0.4264], ["C", 0.8333, 0.1667, 0.4264], ["Si", 1.0, 0.5, 0.3844], ["Si", 0.1667, 0.8333, 0.3844], ["Si", 0.0, 0.0, 0.3844], ["Si", 0.1667, 0.3333, 0.3844], ["Si", 0.3333, 0.6667, 0.3844], ["Si", 0.3333, 0.1667, 0.3844], ["Si", 0.5, 0.5, 0.3844], ["Si", 0.6667, 0.8333, 0.3844], ["Si", 0.5, 1.0, 0.3844], ["Si", 0.6667, 0.3333, 0.3844], ["Si", 0.8333, 0.6667, 0.3844], ["Si", 0.8333, 0.1667, 0.3844], ["C", 0.1667, 0.6667, 0.3704], ["C", 0.3333, 0.0, 0.3704], ["C", 0.1667, 0.1667, 0.3704], ["C", 0.3333, 0.5, 0.3704], ["C", 0.5, 0.8333, 0.3704], ["C", 0.5, 0.3333, 0.3704], ["C", 0.6667, 0.6667, 0.3704], ["C", 0.8333, 0.0, 0.3704], ["C", 0.6667, 0.1667, 0.3704], ["C", 0.8333, 0.5, 0.3704], ["C", 0.0, 0.8333, 0.3704], ["C", 0.0, 0.3333, 0.3704], ["H", 0.1667, 0.6667, 0.3467], ["H", 0.3333, 0.0, 0.3467], ["H", 0.1667, 0.1667, 0.3467], ["H", 0.3333, 0.5, 0.3467], ["H", 0.5, 0.8333, 0.3467], ["H", 0.5, 0.3333, 0.3467], ["H", 0.6667, 0.6667, 0.3467], ["H", 0.8333, 0.0, 0.3467], ["H", 0.6667, 0.1667, 0.3467], ["H", 0.8333, 0.5, 0.3467], ["H", 0.0, 0.8333, 0.3467], ["H", 0.0, 0.3333, 0.3467], ["Si", 0.0011, 0.4971, 0.9997], ["Si", 0.1665, 0.8269, 0.9997], ["Si", 0.0048, 0.0044, 0.0005], ["Si", 0.1641, 0.3322, 0.9975], ["Si", 0.3403, 0.6657, 0.9994], ["Si", 0.3316, 0.1632, 0.9999], ["Si", 0.4983, 0.4947, 0.9986], ["Si", 0.6701, 0.8321, 0.9984], ["Si", 0.4986, 0.9982, 0.0001], ["Si", 0.6659, 0.3316, 0.9999], ["Si", 0.8348, 0.6688, 0.0004], ["Si", 0.8292, 0.163, 0.9991], ["C", 0.1691, 0.6622, 0.0132], ["C", 0.3314, 0.9963, 0.0138], ["C", 0.1696, 0.1706, 0.0138], ["C", 0.3323, 0.4963, 0.0128], ["C", 0.5035, 0.8338, 0.0131], ["C", 0.4995, 0.3304, 0.0133], ["C", 0.6654, 0.6639, 0.0132], ["C", 0.8337, 0.9993, 0.0132], ["C", 0.6653, 0.165, 0.0137], ["C", 0.8349, 0.5, 0.0132], ["C", 0.0024, 0.8339, 0.0136], ["C", 0.998, 0.3299, 0.0127], ["Si", 0.1672, 0.6656, 0.0555], ["Si", 0.3327, 0.9993, 0.0557], ["Si", 0.1675, 0.1682, 0.0556], ["Si", 0.3327, 0.4987, 0.0552], ["Si", 0.5009, 0.8334, 0.0554], ["Si", 0.4997, 0.3328, 0.0555], ["Si", 0.6661, 0.6661, 0.0554], ["Si", 0.8328, 0.9997, 0.0554], ["Si", 0.6663, 0.1662, 0.0557], ["Si", 0.8336, 0.4999, 0.0556], ["Si", 0.0006, 0.8336, 0.0556], ["Si", 0.9998, 0.3325, 0.0553], ["C", 0.1667, 0.5, 0.0697], ["C", 0.3333, 0.8333, 0.0697], ["C", 0.1667, 1.0, 0.0697], ["C", 0.3333, 0.3333, 0.0697], ["C", 0.5, 0.6667, 0.0697], ["C", 0.5, 0.1667, 0.0697], ["C", 0.6667, 0.5, 0.0697], ["C", 0.8333, 0.8333, 0.0697], ["C", 0.6667, 1.0, 0.0697], ["C", 0.8333, 0.3333, 0.0697], ["C", 0.0, 0.6667, 0.0697], ["C", 0.0, 0.1667, 0.0697], ["Si", 0.1667, 0.5, 0.1117], ["Si", 0.3333, 0.8333, 0.1117], ["Si", 0.1667, 1.0, 0.1117], ["Si", 0.3333, 0.3333, 0.1117], ["Si", 0.5, 0.6667, 0.1117], ["Si", 0.5, 0.1667, 0.1117], ["Si", 0.6667, 0.5, 0.1117], ["Si", 0.8333, 0.8333, 0.1117], ["Si", 0.6667, 1.0, 0.1117], ["Si", 0.8333, 0.3333, 0.1117], ["Si", 0.0, 0.6667, 0.1117], ["Si", 0.0, 0.1667, 0.1117], ["C", 0.1667, 0.6667, 0.1257], ["C", 0.3333, 0.0, 0.1257], ["C", 0.1667, 0.1667, 0.1257], ["C", 0.3333, 0.5, 0.1257], ["C", 0.5, 0.8333, 0.1257], ["C", 0.5, 0.3333, 0.1257], ["C", 0.6667, 0.6667, 0.1257], ["C", 0.8333, 0.0, 0.1257], ["C", 0.6667, 0.1667, 0.1257], ["C", 0.8333, 0.5, 0.1257], ["C", 0.0, 0.8333, 0.1257], ["C", 0.0, 0.3333, 0.1257], ["Si", 0.1667, 0.6667, 0.1675], ["Si", 0.3333, 0.0, 0.1675], ["Si", 0.1667, 0.1667, 0.1675], ["Si", 0.3333, 0.5, 0.1675], ["Si", 0.5, 0.8333, 0.1675], ["Si", 0.5, 0.3333, 0.1675], ["Si", 0.6667, 0.6667, 0.1675], ["Si", 0.8333, 0.0, 0.1675], ["Si", 0.6667, 0.1667, 0.1675], ["Si", 0.8333, 0.5, 0.1675], ["Si", 0.0, 0.8333, 0.1675], ["Si", 0.0, 0.3333, 0.1675], ["C", 1.0, 0.5, 0.1813], ["C", 0.1667, 0.8333, 0.1813], ["C", 0.0, 0.0, 0.1813], ["C", 0.1667, 0.3333, 0.1813], ["C", 0.3333, 0.6667, 0.1813], ["C", 0.3333, 0.1667, 0.1813], ["C", 0.5, 0.5, 0.1813], ["C", 0.6667, 0.8333, 0.1813], ["C", 0.5, 1.0, 0.1813], ["C", 0.6667, 0.3333, 0.1813], ["C", 0.8333, 0.6667, 0.1813], ["C", 0.8333, 0.1667, 0.1813], ["Si", 1.0, 0.5, 0.2233], ["Si", 0.1667, 0.8333, 0.2233], ["Si", 0.0, 0.0, 0.2233], ["Si", 0.1667, 0.3333, 0.2233], ["Si", 0.3333, 0.6667, 0.2233], ["Si", 0.3333, 0.1667, 0.2233], ["Si", 0.5, 0.5, 0.2233], ["Si", 0.6667, 0.8333, 0.2233], ["Si", 0.5, 1.0, 0.2233], ["Si", 0.6667, 0.3333, 0.2233], ["Si", 0.8333, 0.6667, 0.2233], ["Si", 0.8333, 0.1667, 0.2233], ["C", 0.1667, 0.6667, 0.2373], ["C", 0.3333, 0.0, 0.2373], ["C", 0.1667, 0.1667, 0.2373], ["C", 0.3333, 0.5, 0.2373], ["C", 0.5, 0.8333, 0.2373], ["C", 0.5, 0.3333, 0.2373], ["C", 0.6667, 0.6667, 0.2373], ["C", 0.8333, 0.0, 0.2373], ["C", 0.6667, 0.1667, 0.2373], ["C", 0.8333, 0.5, 0.2373], ["C", 0.0, 0.8333, 0.2373], ["C", 0.0, 0.3333, 0.2373], ["H", 0.1667, 0.6667, 0.2611], ["H", 0.3333, 0.0, 0.2611], ["H", 0.1667, 0.1667, 0.2611], ["H", 0.3333, 0.5, 0.2611], ["H", 0.5, 0.8333, 0.2611], ["H", 0.5, 0.3333, 0.2611], ["H", 0.6667, 0.6667, 0.2611], ["H", 0.8333, 0.0, 0.2611], ["H", 0.6667, 0.1667, 0.2611], ["H", 0.8333, 0.5, 0.2611], ["H", 0.0, 0.8333, 0.2611], ["H", 0.0, 0.3333, 0.2611], ["O", 0.0911, 0.2594, 0.7652], ["O", 0.9988, 0.4927, 0.962], ["O", 0.1386, 0.9742, 0.9123], ["O", 0.648, 0.0311, 0.8976], ["Nd", 0.147, 0.1033, 0.6788], ["Nd", 0.8746, 0.4653, 0.8701], ["O", 0.8429, 0.6739, 0.9638], ["Nd", 0.5932, 0.4356, 0.7433], ["Sc", 0.1612, 0.9132, 0.8173], ["O", 0.9608, 0.8863, 0.8042], ["O", 0.7567, 0.0662, 0.8121], ["Sc", 0.6898, 0.7086, 0.6716], ["O", 0.8094, 0.3355, 0.9142], ["O", 0.6878, 0.046, 0.7214], ["O", 0.2407, 0.1241, 0.8038], ["O", 0.8427, 0.1839, 0.6454], ["O", 0.4539, 0.4974, 0.8343], ["O", 0.8904, 0.4207, 0.8183], ["Sc", 0.3139, 0.9821, 0.9397], ["O", 0.6672, 0.3382, 0.6465], ["Sc", 0.2172, 0.3911, 0.7291], ["O", 0.3251, 0.151, 0.9635], ["O", 0.8572, 0.3597, 0.6973], ["Sc", 0.852, 0.5283, 0.6721], ["O", 0.0025, 0.6571, 0.7048], ["O", 0.6775, 0.8251, 0.9618], ["O", 0.4024, 0.4769, 0.7551], ["O", 0.4701, 0.141, 0.9115], ["O", 0.3017, 0.2806, 0.8754], ["Sc", 0.6446, 0.1578, 0.9351], ["O", 0.8595, 0.2978, 0.7643], ["Nd", 0.8918, 0.8715, 0.9302], ["O", 0.0305, 0.2172, 0.7058], ["O", 0.5573, 0.2541, 0.7813], ["Nd", 0.2353, 0.4375, 0.8587], ["O", 0.9997, 0.5035, 0.6452], ["O", 0.1326, 0.5298, 0.7542], ["O", 0.1837, 0.5061, 0.6954], ["O", 0.4069, 0.5987, 0.8972], ["O", 0.3707, 0.8343, 0.7319], ["Sc", 0.3477, 0.5173, 0.6685], ["Sc", 0.8839, 0.1484, 0.7401], ["Sc", 0.4786, 0.0292, 0.8781], ["O", 0.6743, 0.5109, 0.6948], ["O", 0.4921, 0.4884, 0.9623], ["Sc", 0.9464, 0.4858, 0.7341], ["O", 0.701, 0.5166, 0.8531], ["O", 0.2175, 0.8494, 0.7813], ["O", 0.3618, 0.6669, 0.963], ["O", 0.9906, 0.9975, 0.6438], ["O", 0.1614, 0.8387, 0.6456], ["O", 0.5019, 0.6688, 0.6937], ["Nd", 0.4352, 0.2596, 0.8376], ["O", 0.172, 0.9897, 0.7219], ["O", 0.0482, 0.2505, 0.8272], ["Sc", 0.7154, 0.23, 0.8029], ["O", 0.2966, 0.9927, 0.8527], ["Sc", 0.1355, 0.8361, 0.8824], ["Nd", 0.2019, 0.6302, 0.9272], ["O", 0.3427, 0.1826, 0.6454], ["Sc", 0.0522, 0.1131, 0.7965], ["Nd", 0.2317, 0.2182, 0.9237], ["O", 0.5078, 0.5049, 0.6445], ["Nd", 0.3777, 0.0476, 0.7468], ["Sc", 0.0093, 0.3404, 0.6711], ["Nd", 0.9525, 0.8147, 0.7393], ["Sc", 0.5004, 0.3374, 0.6733], ["O", 0.5083, 0.2133, 0.7085], ["O", 0.8161, 0.1642, 0.9623], ["Nd", 0.2385, 0.7516, 0.6816], ["O", 0.0348, 0.7273, 0.8443], ["O", 0.8489, 0.9699, 0.7627], ["Nd", 0.8141, 0.0658, 0.8631], ["O", 0.1679, 0.3352, 0.6449], ["O", 0.4824, 0.9853, 0.6459], ["O", 0.6743, 0.335, 0.9633], ["O", 0.689, 0.6763, 0.9087], ["O", 0.0176, 0.0222, 0.9651], ["O", 0.6673, 0.8359, 0.6437], ["O", 0.6171, 0.1906, 0.8464], ["Sc", 0.2886, 0.7179, 0.7717], ["O", 0.0798, 0.4312, 0.8959], ["Sc", 0.5265, 0.6512, 0.9368], ["Sc", 0.4457, 0.5733, 0.7946], ["Sc", 0.8391, 0.5105, 0.9414], ["Nd", 0.5961, 0.8136, 0.7327], ["Sc", 0.7238, 0.8697, 0.8005], ["O", 0.247, 0.558, 0.8076], ["Sc", 0.6028, 0.632, 0.8688], ["O", 0.3075, 0.8466, 0.9024], ["O", 0.1482, 0.3319, 0.9599], ["O", 0.6644, 0.6567, 0.7846], ["Sc", 0.0483, 0.3955, 0.7931], ["O", 0.5051, 0.7839, 0.7836], ["O", 0.3362, 0.3493, 0.6969], ["Nd", 0.6511, 0.1311, 0.6781], ["O", 0.9703, 0.1246, 0.9069], ["O", 0.8247, 0.6625, 0.6443], ["O", 0.3227, 0.6618, 0.6437], ["O", 0.7979, 0.8184, 0.708], ["Nd", 0.8359, 0.6231, 0.8103], ["O", 0.4931, 0.0047, 0.9634], ["O", 0.8434, 0.5685, 0.758], ["Sc", 0.9689, 0.2824, 0.9313], ["O", 0.1734, 0.8126, 0.9634], ["O", 0.9829, 0.6482, 0.9071], ["O", 0.7142, 0.8257, 0.8468]]}, "definitions": "The barrier for holes is the channel's valence edge less the insulator's, and that for electrons is the insulator's conduction edge less the channel's. By our own rule, the glass's valence edge passes over one filled level for every 20 anions, which in oxides usually puts it 0.2 to 0.7 eV under the highest, and with nitrogen can put it further. Its conduction edge passes over up to as many empty levels that are spread over fewer than ten atoms.", "run_times": ["r²SCAN and HSE06 on the channel's crystal in our DFT code (8 atoms): 8 s on 16 vCPUs (Intel Xeon).", "melt, quench and vibrations of the glass with PET-MAD, 6 runs (100 atoms): 1,866 to 2,410 s each on 4 vCPUs (AMD EPYC).", "r²SCAN relaxation of the glass in our DFT code, 6 runs (100 atoms): 158 to 537 s each on 16 vCPUs (AMD EPYC).", "levels of the glass in our DFT code, once with HSE06 and twice with dielectric-dependent PBE0, 6 runs (100 atoms): 248 to 1,832 s each on 16 vCPUs (AMD EPYC, Intel Xeon).", "melt and quench of the insulator on the channel with PET-MAD, 10 runs (275 atoms): 833 to 2,153 s each on 16 vCPUs (AMD EPYC, Intel Xeon).", "r²SCAN relaxation of the stack in our DFT code, 10 runs (371 atoms): 246 to 1,046 s each on 16 vCPUs (AMD EPYC, Intel Xeon)."]}